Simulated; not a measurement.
{"formula": "RbV3Cl12", "space_group": "P-3", "property": "orbital make-up of the electronic states", "method": {"name": "r²SCAN+U+rVV10 (U = 1 eV on V), with Löwdin's projections of the states", "program": "our DFT code", "known_error": "In our tests on eleven compounds of Cr to Ni, VASP's U, which acts on other orbitals than our DFT code's, gave the d states 1 to 9 points more of the valence edge, in one made the lowest empty state another band's, and moved the d states' centre up by up to 0.4 eV and the anion's p down by up to 0.6 in the five where those were compared, while another choice of orbitals often changes a share by 10 to 60% of itself."}, "notes": ["Our DFT code projects the states on free atoms' orbitals, made orthogonal by Löwdin's method, and our own script averages over energy, so counts and shares are approximate.", "A shell's centre is the mean energy of the middle 80% of its filled states, over all its element's atoms, and its marks are the means around their 10% and 90% points. Its count includes its share of the bonds, so a formally empty shell has one too.", "Energies are from the Fermi level, and states are counted down to −17 eV. A shell may have gaps between its marks, so its centre is a mean and needn't be a level. Weight in a distant band can pull a mark far out, and the centre too.", "The U lowers the filled states of the shell that it acts on and raises the empty ones, so these figures depend on its size.", "Densities of states are of both spins, and are converged to about 5%, except beside narrow peaks and in dips. Those at the Fermi level are averaged over about 0.1 eV, so beside a steep edge they take in its tail.", "The empty d shell of Rb isn't projected on, though those of Ca, Sr and Ba are. So the other atoms' figures take in part of that weight, and can read up to about a fifth higher than they would beside one of those three.", "The rest of the states lies in shells that aren't named, such as most elements' outer s, or in no orbital, as between the atoms. Most metals' empty p shells aren't projected on, so their neighbours' counts and shares take in part of that weight.", "These states are calculated without spin–orbit coupling, which would split Rb 4p.", "The remaining notes are on the crystal's structure and ground state.", "r²SCAN+U+rVV10 can choose the wrong magnetic order, or give one to a crystal that really has none.", "A U can give moments to a compound with one d electron that really has none, as it does the metal SrVO₃, and VO₂, whose ions really pair.", "With a U, an order of the d orbitals can distort a crystal far more than it really does."], "caution": "The crystal's structure or ground state is in some doubt; see the notes after the results.", "values": {"filled_shells": {"Rb 4p": {"electrons_per_atom": 6.0, "centre_eV": -10.25, "lower_mark_eV": -10.3, "upper_mark_eV": -10.2}, "V 3d": {"electrons_per_atom": 3.4, "centre_eV": -3.23, "lower_mark_eV": null, "upper_mark_eV": -0.4}, "Cl 3p": {"electrons_per_atom": 5.4, "centre_eV": -3.3, "lower_mark_eV": -4.4, "upper_mark_eV": -2.2}}, "states_at_the_fermi_level_per_eV_per_atom": 0.68, "mean_states_per_eV_per_atom_in_ranges_from_the_fermi_level": {"−1.5 to 0 eV": 0.17, "−0.3 to 0 eV": 0.21, "0 to 0.3 eV": 0.41, "0 to 1.5 eV": 0.083}, "shares_at_the_fermi_level_percent": {"V 3d": 66, "Cl 3p": 33, "the rest": 1}, "states_at_the_fermi_level_per_eV_per_atom_of_its_element": {"V 3d": 2.36, "Cl 3p": 0.3}}, "structure": {"cell": {"a": 12.004, "c": 8.014}, "sites": [["Rb", "2d", "1/3", "2/3", 0.2186], ["V", "6g", 0.094, 0.3732, 0.7427], ["Cl", "6g", 0.0121, 0.5239, 0.2411], ["Cl", "6g", 0.0119, 0.8299, 0.3054], ["Cl", "6g", 0.1939, 0.4038, 0.9803], ["Cl", "6g", 0.2277, 0.7678, 0.541]], "relaxed_in": "r²SCAN+U+rVV10 (U = 1 eV on V)", "starting_structure": "a calculated one from the Alexandria database"}, "ground_state": {"method": "r²SCAN+U+rVV10", "program": "our DFT code", "energy_above_hull_meV_per_atom": 93, "magnetic_order": "ferromagnetic"}, "notes_on_the_results": {"notes": ["Part of V 3d lies far down, among the s bands, which pull its lower mark down to −6.1 eV, so that isn't given as a value.", "Within 1.5 eV of the Fermi level the density of states, per eV and atom and averaged over about 0.1 eV, is highest (0.74) at −0.60 eV. It stays above half of that from −0.68 to −0.48 eV. Unaveraged, it is under 0.002, as in a gap or a very light band, from about +0.18 to +1.53 eV.", "The remaining notes are on the crystal's structure and ground state.", "The crystal's relaxation moved far from the starting structure.", "The crystal's relaxation began in space group P6_3/m with 32 atoms in the primitive cell, and didn't keep that symmetry.", "The electrons with a U may settle in several states, and this is the lowest that a search found in this cell.", "The ground state's Fermi level lies about 0.1 eV above a gap of about 0.3 eV, with 2 electrons between them for every 32 atoms, and about 0.1 eV below a gap of about 1.4 eV, with 4 holes between them for every 32 atoms.", "The crystal comes out as a metal with its U, which suits insulators: a U favours moments, and an order of charges or orbitals that would open a gap can be missed."]}, "run_times": {"this_property": ["Our DFT code, r²SCAN+U+rVV10 single point with density of states (32 atoms, 80 k-points, 392-point k-mesh for the density of states, spin-polarised): 61 min on 16 vCPUs (Intel Xeon)."]}}